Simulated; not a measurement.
{"material": "amorphous SiO₂/largely crystalline HfO₂ with an oxide layer of 50% Ho and 50% W", "family": "dipole layers between amorphous silica and largely crystalline hafnia", "design": {"dopant": "W", "codopant": "Ho", "share": 50}, "added_cations_1e14_per_cm2": {"Ho": 3.63, "W": 3.63}, "method": "Learned potentials made this structure. NEP89 quenched the two films, and PET-MAD relaxed them, and then, with every mass set to 25 u, melted the middle of the stack at 5000 K, held it at 3200 K for 4.5 ps, cooled it to 1400 K in 9 ps and then to 100 K, and relaxed it. r²SCAN in our DFT code at 500 eV (PAW, Γ point, dipole correction) then relaxed it for up to 12 steps, towards 0.12 eV/Å. Atoms tagged 0 stayed where the potentials put them, and those tagged 2 moved as one body. The undoped stacks' and crystalline oxides' values were calculated beforehand in our DFT code, with the same PAW files. A threshold shift is the vacuum step of a blank, which is the same stack with a layer of HfO₂, less this stack's. The learned potential is poor for open 4f shells, so it melted Y in place of Ho, and only the DFT relaxation tells the two apart. There Ho is trivalent, with its 4f electrons held in the core, so their levels are left out of the gap.", "check_against_measurements": "This method missed its check: for six elements, differences between mean shifts were 0.32 V off, where 0.25 was allowed and predicting no change gives 0.44. That supports a large change's direction, and not its size. The other quantities are unchecked. No measured shift was compared for Ho. No measured shift was compared for W.", "limits": "There is no silicon channel, gate metal or fixed charge, and the layer was put at the interface by hand. The potentials have no explicit long-range electrostatics. PET-MAD's energies favour large dipoles more than r²SCAN's do, so it probably exaggerates differences between layers. The slab's free faces can set its gap. The melt's height is fixed by an assumed volume for each oxide, which the added thickness mostly repeats.", "note": "This is one small glass. Its step scatters from glass to glass by 0.6 to 1.2 V, depending on the layer, so only the mean of many is a prediction. A state's shares are as our DFT code divides it among the atoms, and another division would give other shares.", "caution": "Some of these results are doubtful; see the notes after them.", "zero_of_the_shifts": "The blank only adds HfO₂ to HfO₂, which should shift nothing, yet its vacuum step lies 0.26 ± 0.05 V from that of the stack with no layer, for an unknown cause. So the zero of these shifts is unsure by about that much, and those from the blank were mostly more negative than the measured ones. This layer's mean shift is negative from the blank and positive from the stack with no layer, so the calculation doesn't show which way it moves a threshold.", "threshold_shift_of_all_cells_V": {"mean": -0.226, "standard_error": 0.082, "cells": 126, "mean_from_the_stack_with_no_layer": 0.037}, "r2SCAN": {"vacuum_step_hafnia_less_silica_eV": -2.237, "slab_gap_eV": 3.161, "highest_filled_state_shares": {"Si": 0.01, "O": 0.93, "Hf": 0.01, "W": 0.0, "Ho": 0.04}, "lowest_empty_state_shares": {"Si": 0.0, "O": 0.41, "Hf": 0.03, "W": 0.53, "Ho": 0.02}, "threshold_shift_V": 0.305, "largest_force_left_eV_per_angstrom": 0.061, "dopants": {"Ho": {"effective_coordination_number": 5.02, "oxygen_bond_angstrom": 2.243, "share_of_its_oxygens_on_Si": 0.21, "share_of_its_oxygens_on_Hf": 0.37}, "W": {"effective_coordination_number": 4.34, "oxygen_bond_angstrom": 1.818, "share_of_its_oxygens_on_Si": 0.06, "share_of_its_oxygens_on_Hf": 0.39}}, "Si_O_Si_bridges": 46, "oxygens_on_one_Si": 4, "O_O_bonds": 0}, "structure_from_the_learned_potentials": {"cell_angstrom": [10.5, 10.5, 30.0], "elements": "Si O O O O Si Si O O O Si O Si O O Si Si O Si Si O O O O O O O Si O O Si O O O O O O O Si O Si Si O O Si O Si O O O O Si O O O O Si O O O Si O O Si O O Si O O Si Si Si O Hf Hf O O O O O O O O Hf O Hf O O O O O Hf O Hf O Hf O O O O O Hf Hf O O Hf Hf O O O O O Hf Hf O O O O Hf Hf O O O O Hf Hf O O O O Hf Hf O O Hf Hf O Hf Hf O O O Hf O W O O W O W O O O O Ho W O O Ho O Ho O O O O Ho O O O O", "tags": "00000101101101110010101010110010110000110110010101101101111000011010010022122212111111222121212112212111221211122211112212211211122222211221221111111111111111111111111111", "positions_angstrom": [[2.89, 8.423, 5.783], [7.888, 6.806, 6.131], [8.286, 2.009, 7.109], [9.665, 8.575, 5.635], [4.387, 8.602, 5.207], [8.647, 0.419, 13.654], [6.776, 9.222, 8.664], [4.199, 3.311, 9.823], [10.478, 4.438, 12.412], [8.072, 8.752, 7.8], [10.485, 9.259, 11.903], [8.07, 6.115, 10.813], [1.938, 3.24, 6.85], [7.346, 10.413, 9.623], [8.603, 6.68, 13.473], [9.189, 5.428, 9.865], [1.843, 8.073, 8.324], [3.144, 2.26, 6.37], [8.204, 7.203, 12.009], [1.388, 6.0, 6.324], [6.273, 2.021, 10.539], [4.971, 0.527, 5.618], [1.478, 8.735, 12.296], [1.742, 9.541, 5.425], [0.189, 5.909, 10.29], [8.966, 5.626, 8.319], [9.14, 3.84, 10.119], [9.428, 3.337, 11.639], [0.643, 9.047, 7.783], [0.4, 2.81, 6.546], [0.441, 1.151, 10.111], [2.182, 4.626, 6.087], [4.082, 7.974, 11.662], [2.162, 7.08, 16.463], [7.006, 9.18, 5.372], [5.868, 2.868, 6.062], [1.496, 6.551, 7.856], [10.315, 5.756, 6.027], [2.486, 7.788, 11.45], [6.038, 8.2, 9.727], [8.16, 8.385, 6.206], [6.78, 0.572, 11.02], [7.818, 0.651, 12.253], [10.125, 0.452, 6.155], [8.85, 5.644, 6.696], [2.035, 1.546, 10.076], [0.329, 9.528, 6.245], [2.188, 8.079, 9.879], [4.987, 1.571, 8.121], [10.236, 1.972, 11.326], [2.09, 6.309, 11.997], [9.874, 1.693, 7.127], [0.223, 10.138, 10.576], [5.536, 10.125, 11.472], [2.157, 7.042, 5.347], [6.722, 7.902, 12.236], [5.554, 8.514, 11.26], [2.028, 3.996, 10.969], [9.358, 8.194, 11.444], [5.635, 9.435, 7.537], [4.702, 1.822, 6.529], [6.578, 3.609, 8.423], [3.113, 8.473, 7.4], [1.082, 5.187, 11.442], [9.865, 9.913, 13.241], [1.97, 3.516, 8.435], [2.609, 3.053, 9.832], [10.328, 1.296, 8.612], [8.047, 4.34, 6.232], [5.544, 2.636, 9.243], [7.188, 3.207, 6.954], [5.518, 9.542, 5.924], [3.471, 2.155, 22.965], [10.47, 0.685, 24.358], [6.828, 1.312, 16.296], [6.966, 2.154, 22.97], [5.215, 4.642, 24.735], [5.221, 7.083, 24.786], [5.173, 6.035, 20.902], [5.222, 9.892, 24.731], [5.487, 0.197, 18.4], [8.513, 4.362, 17.596], [8.749, 8.769, 21.112], [3.581, 10.022, 20.668], [9.935, 6.051, 15.854], [0.008, 5.009, 20.656], [10.467, 4.683, 22.778], [10.465, 7.406, 22.973], [10.476, 9.934, 22.774], [8.768, 3.558, 21.103], [1.723, 9.889, 24.729], [5.314, 7.417, 19.423], [3.468, 4.683, 22.779], [3.4, 4.923, 20.701], [10.468, 2.157, 22.972], [6.941, 4.788, 20.614], [1.724, 9.314, 21.112], [3.468, 7.404, 22.975], [8.716, 4.642, 24.733], [6.92, 3.168, 19.359], [6.973, 7.402, 22.966], [1.735, 2.51, 19.043], [8.783, 7.599, 19.134], [8.713, 6.052, 20.546], [1.722, 1.83, 24.781], [3.471, 0.684, 24.356], [5.032, 2.192, 19.34], [8.714, 7.087, 24.793], [6.998, 8.586, 19.255], [5.352, 0.784, 20.86], [0.105, 10.367, 15.862], [3.474, 9.929, 22.774], [6.969, 5.936, 24.362], [8.717, 3.272, 23.26], [5.133, 3.514, 21.101], [3.125, 1.136, 19.566], [1.705, 6.004, 20.759], [0.263, 1.272, 19.739], [6.967, 0.687, 24.36], [8.718, 8.522, 23.258], [3.8, 8.824, 19.095], [1.716, 4.639, 24.734], [8.722, 9.895, 24.726], [1.741, 1.701, 14.446], [8.845, 2.32, 19.288], [1.718, 8.52, 23.257], [10.46, 3.688, 19.019], [5.228, 8.701, 21.154], [1.64, 4.508, 17.345], [5.216, 1.835, 24.788], [5.218, 3.274, 23.26], [5.221, 8.52, 23.259], [1.712, 7.081, 24.787], [6.969, 9.932, 22.777], [10.464, 5.935, 24.363], [6.909, 10.015, 20.707], [1.728, 3.462, 21.041], [1.719, 3.272, 23.258], [3.466, 5.934, 24.365], [7.104, 5.799, 15.484], [8.716, 1.835, 24.787], [6.97, 4.68, 22.778], [10.372, 10.071, 20.682], [7.143, 3.013, 15.427], [4.485, 9.616, 17.247], [3.635, 6.211, 18.83], [4.246, 5.108, 16.21], [0.46, 1.619, 15.552], [1.317, 1.871, 17.192], [10.14, 4.903, 17.168], [3.526, 3.649, 19.035], [8.862, 8.045, 17.133], [9.408, 1.719, 14.306], [8.143, 3.42, 12.545], [6.334, 4.498, 16.979], [2.971, 5.721, 17.22], [5.233, 10.439, 15.832], [8.438, 0.757, 20.487], [8.536, 4.411, 14.363], [2.745, 9.722, 16.895], [7.776, 7.755, 15.295], [6.658, 5.931, 18.834], [5.452, 2.453, 17.352], [7.706, 10.302, 14.835], [10.281, 3.478, 15.86], [0.617, 8.69, 17.044], [10.379, 6.202, 18.541], [5.21, 7.952, 17.146], [8.298, 1.388, 17.625], [10.364, 8.9, 19.078]]}, "structure_after_r2SCAN": {"cell_angstrom": [10.5, 10.5, 30.0], "elements": "Si O O O O Si Si O O O Si O Si O O Si Si O Si Si O O O O O O O Si O O Si O O O O O O O Si O Si Si O O Si O Si O O O O Si O O O O Si O O O Si O O Si O O Si O O Si Si Si O Hf Hf O O O O O O O O Hf O Hf O O O O O Hf O Hf O Hf O O O O O Hf Hf O O Hf Hf O O O O O Hf Hf O O O O Hf Hf O O O O Hf Hf O O O O Hf Hf O O Hf Hf O Hf Hf O O O Hf O W O O W O W O O O O Ho W O O Ho O Ho O O O O Ho O O O O", "tags": "00000101101101110010101010110010110000110110010101101101111000011010010022122212111111222121212112212111221211122211112212211211122222211221221111111111111111111111111111", "positions_angstrom": [[2.89, 8.423, 5.783], [7.888, 6.806, 6.131], [8.286, 2.009, 7.109], [9.665, 8.575, 5.635], [4.387, 8.602, 5.207], [8.675, 0.387, 13.555], [6.776, 9.222, 8.664], [4.195, 3.335, 9.809], [10.474, 4.406, 12.416], [8.072, 8.752, 7.8], [10.489, 9.206, 11.828], [8.069, 6.074, 10.81], [1.938, 3.24, 6.85], [7.325, 10.435, 9.594], [8.651, 6.739, 13.424], [9.202, 5.408, 9.858], [1.843, 8.073, 8.324], [3.144, 2.26, 6.37], [8.218, 7.207, 11.957], [1.388, 6.0, 6.324], [6.242, 2.029, 10.54], [4.971, 0.527, 5.618], [1.452, 8.653, 12.288], [1.742, 9.541, 5.425], [0.195, 5.894, 10.312], [8.966, 5.626, 8.319], [9.185, 3.818, 10.095], [9.445, 3.292, 11.608], [0.643, 9.047, 7.783], [0.4, 2.81, 6.546], [0.475, 1.127, 10.086], [2.182, 4.626, 6.087], [4.093, 7.964, 11.672], [2.395, 7.066, 16.057], [7.006, 9.18, 5.372], [5.868, 2.868, 6.062], [1.496, 6.551, 7.856], [10.315, 5.756, 6.027], [2.5, 7.747, 11.442], [6.057, 8.197, 9.736], [8.16, 8.385, 6.206], [6.765, 0.582, 10.988], [7.844, 0.648, 12.177], [10.125, 0.452, 6.155], [8.85, 5.644, 6.696], [2.068, 1.518, 10.043], [0.329, 9.528, 6.245], [2.207, 8.055, 9.877], [4.987, 1.571, 8.121], [10.263, 1.935, 11.306], [2.134, 6.257, 11.979], [9.874, 1.693, 7.127], [0.286, 10.108, 10.538], [5.54, 10.122, 11.472], [2.157, 7.042, 5.347], [6.731, 7.899, 12.238], [5.559, 8.514, 11.258], [2.005, 3.942, 10.976], [9.338, 8.19, 11.315], [5.635, 9.435, 7.537], [4.702, 1.822, 6.529], [6.578, 3.609, 8.423], [3.113, 8.473, 7.4], [1.09, 5.153, 11.448], [9.847, 9.833, 13.164], [1.97, 3.516, 8.435], [2.613, 3.038, 9.82], [10.328, 1.296, 8.612], [8.047, 4.34, 6.232], [5.534, 2.647, 9.233], [7.188, 3.207, 6.954], [5.518, 9.542, 5.924], [3.62, 2.096, 22.621], [10.62, 0.626, 24.014], [6.817, 1.281, 16.089], [7.116, 2.096, 22.625], [5.365, 4.583, 24.39], [5.371, 7.024, 24.441], [5.341, 5.989, 20.532], [5.372, 9.833, 24.387], [5.624, 0.23, 17.845], [8.654, 4.565, 17.114], [8.893, 8.668, 20.761], [3.732, 9.954, 20.305], [10.413, 6.096, 15.582], [0.191, 4.963, 20.307], [10.617, 4.624, 22.433], [10.614, 7.347, 22.628], [10.625, 9.875, 22.429], [8.906, 3.484, 20.773], [1.872, 9.83, 24.384], [5.48, 7.402, 19.074], [3.617, 4.624, 22.435], [3.565, 4.891, 20.37], [10.618, 2.098, 22.627], [7.121, 4.766, 20.291], [1.88, 9.211, 20.736], [3.618, 7.345, 22.631], [8.866, 4.583, 24.389], [7.078, 3.232, 18.963], [7.122, 7.343, 22.622], [1.876, 2.454, 18.729], [8.836, 7.467, 18.767], [8.88, 5.979, 20.262], [1.872, 1.772, 24.437], [3.621, 0.626, 24.012], [5.158, 2.173, 19.005], [8.864, 7.028, 24.448], [7.131, 8.612, 18.88], [5.53, 0.686, 20.423], [0.187, 10.309, 15.728], [3.624, 9.87, 22.43], [7.118, 5.877, 24.018], [8.866, 3.213, 22.916], [5.311, 3.451, 20.777], [3.274, 1.089, 19.258], [1.888, 5.969, 20.42], [0.417, 1.186, 19.41], [7.117, 0.628, 24.016], [8.868, 8.463, 22.913], [4.054, 8.844, 18.694], [1.866, 4.58, 24.389], [8.872, 9.836, 24.381], [1.805, 1.498, 14.136], [8.992, 2.224, 19.026], [1.867, 8.461, 22.913], [10.565, 3.621, 18.656], [5.38, 8.627, 20.817], [1.875, 4.483, 17.062], [5.366, 1.776, 24.443], [5.367, 3.215, 22.916], [5.371, 8.461, 22.914], [1.862, 7.022, 24.443], [7.118, 9.873, 22.432], [10.613, 5.876, 24.019], [7.093, 9.947, 20.384], [1.832, 3.431, 20.71], [1.869, 3.214, 22.913], [3.615, 5.875, 24.02], [7.096, 5.747, 15.214], [8.866, 1.776, 24.443], [7.119, 4.621, 22.434], [10.53, 9.931, 20.272], [7.275, 2.993, 15.301], [4.545, 9.61, 16.774], [3.883, 6.168, 18.425], [4.426, 5.054, 15.807], [0.584, 1.52, 15.309], [1.534, 1.843, 16.88], [10.363, 4.881, 16.852], [3.656, 3.599, 18.778], [8.856, 7.852, 16.761], [9.482, 1.663, 14.173], [8.151, 3.389, 12.496], [6.456, 4.455, 16.746], [3.175, 5.702, 16.817], [5.147, 10.521, 15.362], [8.623, 0.682, 20.233], [8.599, 4.461, 14.236], [2.792, 9.594, 16.568], [7.483, 7.763, 15.108], [6.94, 6.018, 18.531], [5.437, 2.524, 17.053], [7.71, 10.297, 14.725], [10.454, 3.427, 15.629], [0.568, 8.403, 16.567], [10.57, 6.147, 18.29], [5.432, 8.001, 16.611], [8.314, 1.336, 17.415], [10.422, 8.813, 18.633]]}, "notes_on_the_results": {"known_limit": "Where our DFT code holds a lanthanide's 4f shell in the core, it uses pslibrary's PAW files with an added f projector. That projector was set by agreement with VASP, so a repeat in VASP isn't wholly independent. "}, "run_times": ["melt and quench of 2 cells with the learned potential PET-MAD, 64 runs (170 atoms): 2,266 to 6,085 s each on 4 vCPUs (AMD EPYC, Intel Xeon).", "r²SCAN relaxation in our DFT code, 127 runs (170 atoms): 151 to 2,371 s each on 16 vCPUs (AMD EPYC, Intel Xeon).", "HSE06 single point in our DFT code, 4 runs (170 atoms): 523 to 592 s each on 16 vCPUs (AMD EPYC)."]}